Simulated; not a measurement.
{"material": "β-Ga₂O₃/β-Al₁.₅In₀.₅O₃ on β-Ga₂O₃(010)", "family": "junctions of β-Ga₂O₃'s alloys", "design": {"substrate": "beta-Ga2O3", "face": "010", "first": "beta-Ga2O3", "second": "beta-Al1.5In0.5O3"}, "junction": "β-Ga₂O₃/β-Al₁.₅In₀.₅O₃ on β-Ga₂O₃(010)", "structure": "β-gallia", "substrate": "β-Ga₂O₃", "face": "(010)", "method": {"program": "dft", "version": "0.2.0 for most permittivities and relaxations of superlattices", "settings": "PAW at 520 eV. Each layer is relaxed in r²SCAN as a strained bulk crystal. Its band edges are those of a dielectric-dependent hybrid, which is PBE0 with its share of exact exchange set once to the inverse of the layer's electronic permittivity in r²SCAN. r²SCAN adds the shifts from a finer k-mesh and from spin–orbit coupling. The potentials at the atoms of an r²SCAN superlattice line up the two layers, whose middles are held while the interfaces relax, and the barriers are the mean of its two interfaces'."}, "check_against_measurements": {"summary": "The barrier for electrons was compared with 10 measured junctions of β-(Al,Ga)₂O₃ on β-Ga₂O₃ (Bhuiyan et al., 2020, 2021 and 2023; Wakabayashi et al., 2018), each a valence offset from photoemission plus measured gaps, with up to 52% Al, which was rounded to eighths. Its mean error was 0.07 eV in a value and 0.12 eV in a change between two junctions, but nine of the ten come from one laboratory and are uncertain by 0.15 to 0.2 eV, and four are on (100), which isn't offered here since its calculated value depends by up to 0.2 eV on where the alloy's cell is cut. The barrier for holes, on which the type of alignment rests, failed its check, and the face's effect, alloys with In or more Al, other substrates and the gaps are unchecked.", "properties": {"barrier for electrons": {"bar": "met", "least_change_taken_as_resolved": "0.2 eV"}}, "failed": {"barrier for holes": "an error in a change of 0.133 eV, against a bar of 0.06 and 0.125 for predicting no change"}}, "warnings": "An alloy is one small ordered cell, the interfaces are undoped, and the atoms don't vibrate. Whether a layer could be grown, or would relax its strain, separate or take another structure, is untested.", "definitions": "The barrier for electrons is the second layer's conduction edge less the first's, and that for holes is the first's valence edge less the second's. Of the four methods, the last is the result, and the only one that the check against measurements speaks of. The substrate only sets the lattice in the plane. Strain is positive under tension, against a lattice that in an alloy is interpolated linearly between calculated ones.", "barriers_from_the_first_layer_into_the_second_eV": {"r²SCAN": {"electrons": 0.776, "holes": -0.132}, "HSE06": {"electrons": 0.65, "holes": -0.097}, "dielectric-dependent hybrid": {"electrons": 0.812, "holes": 0.225}, "that hybrid with spin–orbit coupling": {"electrons": 0.812, "holes": 0.225}}, "calculated_alignment": "straddling (type I)", "layers": [{"material": "β-Ga₂O₃", "is_an_ordered_model_of_an_alloy": false, "strains_along_the_cell_vectors_in_the_plane_percent": [0.0, 0.0], "principal_strains_in_the_plane_percent": [0.0, 0.0], "strain_along_the_growth_percent": -0.0, "mean_bonds_A": {"Ga–O": 1.998, "Ga–O in tetrahedra": 1.844}, "electronic_permittivity_r2scan": 3.77, "share_of_exact_exchange": 0.265, "orbitals_of_the_edges_r2scan": {"valence": {"O 2p": 0.986, "Ga 4p": 0.005, "Ga 3d": 0.007}, "conduction": {"O 2s": 0.318, "O 2p": 0.009, "Ga 4s": 0.66, "Ga 4p": 0.012}}, "gap_eV": {"r²SCAN": 3.023, "HSE06": 4.17, "dielectric-dependent hybrid": 5.04, "that hybrid with spin–orbit coupling": 5.041}, "structure_before_relaxing_A": {"symbols": ["O", "O", "O", "O", "O", "O", "O", "O", "O", "O", "O", "O", "Ga", "Ga", "Ga", "Ga", "Ga", "Ga", "Ga", "Ga"], "cell": [[5.809, 0.0, 0.0], [-2.925066, 11.899769, 0.0], [0.0, 0.0, 3.039]], "positions": [[0.156354, 1.963462, 0.0], [2.764431, 2.05866, 0.0], [0.04208, 5.902285, 0.0], [2.841854, 5.997484, 0.0], [0.119503, 9.841109, 0.0], [2.72758, 9.936307, 0.0], [4.304387, 0.047599, 1.5195], [1.582036, 3.891225, 1.5195], [4.190113, 3.986423, 1.5195], [-1.306179, 7.913346, 1.5195], [1.301898, 8.008545, 1.5195], [-1.420453, 11.85217, 1.5195], [2.990452, 4.045922, 0.0], [-0.106518, 7.853848, 0.0], [1.356015, 1.903963, 1.5195], [1.527919, 9.995806, 1.5195], [4.354899, 1.070979, 0.0], [-1.470965, 10.82879, 0.0], [-0.008432, 4.878905, 1.5195], [2.892366, 7.020864, 1.5195]]}, "structure_after_relaxing_A": {"symbols": ["O", "O", "O", "O", "O", "O", "O", "O", "O", "O", "O", "O", "Ga", "Ga", "Ga", "Ga", "Ga", "Ga", "Ga", "Ga"], "cell": [[5.809, 0.0, 0.0], [-2.925066, 11.899769, 0.0], [0.0, 0.0, 3.038931]], "positions": [[0.15384, 1.95406, 0.0], [2.766487, 2.062662, 0.0], [0.036774, 5.905395, 0.0], [2.84716, 5.994374, 0.0], [0.117447, 9.837107, 0.0], [2.730094, 9.945709, 0.0], [4.309693, 0.04449, 1.519465], [1.57998, 3.887223, 1.519465], [4.192627, 3.995825, 1.519465], [-1.308693, 7.903944, 1.519465], [1.303954, 8.012546, 1.519465], [-1.425759, 11.855279, 1.519465], [2.983887, 4.061075, 0.0], [-0.099953, 7.838694, 0.0], [1.36258, 1.88881, 1.519465], [1.521354, 10.01096, 1.519465], [4.352297, 1.077577, 0.0], [-1.468363, 10.822192, 0.0], [-0.00583, 4.872308, 1.519465], [2.889764, 7.027461, 1.519465]]}}, {"material": "β-Al₁.₅In₀.₅O₃", "is_an_ordered_model_of_an_alloy": true, "strains_along_the_cell_vectors_in_the_plane_percent": [0.64, -0.24], "principal_strains_in_the_plane_percent": [-0.8, 0.88], "strain_along_the_growth_percent": 0.58, "mean_bonds_A": {"In–O": 2.139, "Al–O": 1.971, "Al–O in tetrahedra": 1.776}, "electronic_permittivity_r2scan": 3.22, "share_of_exact_exchange": 0.311, "orbitals_of_the_edges_r2scan": {"valence": {"O 2p": 0.969, "Al 3p": 0.02}, "conduction": {"O 2s": 0.283, "O 2p": 0.092, "In 5s": 0.316, "In 5p": 0.021, "Al 3s": 0.28, "Al 3p": 0.008}}, "gap_eV": {"r²SCAN": 3.667, "HSE06": 4.723, "dielectric-dependent hybrid": 6.077, "that hybrid with spin–orbit coupling": 6.079}, "structure_before_relaxing_A": {"symbols": ["O", "O", "O", "O", "O", "O", "O", "O", "O", "O", "O", "O", "In", "In", "Al", "Al", "Al", "Al", "Al", "Al"], "cell": [[5.809, 0.0, 0.0], [-2.925066, 11.899769, 0.0], [0.0, 0.0, 3.034343]], "positions": [[0.156354, 1.963462, 0.0], [2.764431, 2.05866, 0.0], [0.04208, 5.902285, 0.0], [2.841854, 5.997484, 0.0], [0.119503, 9.841109, 0.0], [2.72758, 9.936307, 0.0], [4.304387, 0.047599, 1.517172], [1.582036, 3.891225, 1.517172], [4.190113, 3.986423, 1.517172], [-1.306179, 7.913346, 1.517172], [1.301898, 8.008545, 1.517172], [-1.420453, 11.85217, 1.517172], [2.990452, 4.045922, 0.0], [-0.106518, 7.853848, 0.0], [1.356015, 1.903963, 1.517172], [1.527919, 9.995806, 1.517172], [4.354899, 1.070979, 0.0], [-1.470965, 10.82879, 0.0], [-0.008432, 4.878905, 1.517172], [2.892366, 7.020864, 1.517172]]}, "structure_after_relaxing_A": {"symbols": ["O", "O", "O", "O", "O", "O", "O", "O", "O", "O", "O", "O", "In", "In", "Al", "Al", "Al", "Al", "Al", "Al"], "cell": [[5.809, 0.0, 0.0], [-2.925066, 11.899769, 0.0], [0.0, 0.0, 3.052527]], "positions": [[0.15338, 1.749455, 0.0], [2.728299, 1.857822, 0.0], [0.085904, 5.69569, 0.0], [2.79803, 6.204079, 0.0], [0.155635, 10.041948, 0.0], [2.730554, 10.150314, 0.0], [4.316944, 0.107835, 1.526264], [1.409403, 3.697843, 1.526264], [4.307347, 3.949836, 1.526264], [-1.423413, 7.949934, 1.526264], [1.474531, 8.201926, 1.526264], [-1.433009, 11.791934, 1.526264], [2.915668, 4.030594, 0.0], [-0.031733, 7.869175, 0.0], [1.305074, 1.728429, 1.526264], [1.57886, 10.17134, 1.526264], [4.338338, 1.009316, 0.0], [-1.454404, 10.890453, 0.0], [0.005141, 4.781101, 1.526264], [2.878793, 7.118669, 1.526264]]}}], "superlattice": {"thicknesses_A": {"β-Al₁.₅In₀.₅O₃": 10.7, "β-Ga₂O₃": 10.6}, "atoms_held": [2, 5, 9, 12, 16, 19, 22, 25, 29, 32, 36, 39, 44, 47, 50, 53, 58, 61, 64, 67, 71, 74, 78, 81, 85, 88, 93, 96, 100, 103, 107, 110, 113, 116, 121, 124, 127, 130, 135, 138], "structure_before_relaxing_A": {"symbols": ["O", "O", "O", "O", "O", "O", "O", "O", "O", "O", "O", "O", "O", "O", "O", "O", "O", "O", "O", "O", "O", "O", "O", "O", "O", "O", "O", "O", "O", "O", "O", "O", "O", "O", "O", "O", "O", "O", "O", "O", "O", "O", "In", "In", "In", "In", "In", "In", "In", "Al", "Al", "Al", "Al", "Al", "Al", "Al", "Al", "Al", "Al", "Al", "Al", "Al", "Al", "Al", "Al", "Al", "Al", "Al", "Al", "Al", "O", "O", "O", "O", "O", "O", "O", "O", "O", "O", "O", "O", "O", "O", "O", "O", "O", "O", "O", "O", "O", "O", "O", "O", "O", "O", "O", "O", "O", "O", "O", "O", "O", "O", "O", "O", "O", "O", "O", "O", "O", "O", "Ga", "Ga", "Ga", "Ga", "Ga", "Ga", "Ga", "Ga", "Ga", "Ga", "Ga", "Ga", "Ga", "Ga", "Ga", "Ga", "Ga", "Ga", "Ga", "Ga", "Ga", "Ga", "Ga", "Ga", "Ga", "Ga", "Ga", "Ga"], "cell": [[5.809, 0.0, 0.0], [-2.925066, 11.899769, 0.0], [0.0, 0.0, 21.320103]], "positions": [[0.15338, 1.749455, -0.0], [0.15338, 1.749455, 3.052527], [0.15338, 1.749455, 6.105054], [0.15338, 1.749455, 9.157581], [2.728299, 1.857822, 3.052527], [2.728299, 1.857822, 6.105054], [2.728299, 1.857822, 9.157581], [0.085904, 5.69569, -0.0], [0.085904, 5.69569, 3.052527], [0.085904, 5.69569, 6.105054], [0.085904, 5.69569, 9.157581], [2.79803, 6.204079, 3.052527], [2.79803, 6.204079, 6.105054], [2.79803, 6.204079, 9.157581], [0.155635, 10.041948, -0.0], [0.155635, 10.041948, 3.052527], [0.155635, 10.041948, 6.105054], [0.155635, 10.041948, 9.157581], [2.730554, 10.150314, 3.052527], [2.730554, 10.150314, 6.105054], [2.730554, 10.150314, 9.157581], [4.316944, 0.107835, 1.526264], [4.316944, 0.107835, 4.578791], [4.316944, 0.107835, 7.631318], [1.409403, 3.697843, 1.526264], [1.409403, 3.697843, 4.578791], [1.409403, 3.697843, 7.631318], [1.409403, 3.697843, 10.683845], [4.307347, 3.949836, 1.526264], [4.307347, 3.949836, 4.578791], [4.307347, 3.949836, 7.631318], [-1.423413, 7.949934, 1.526264], [-1.423413, 7.949934, 4.578791], [-1.423413, 7.949934, 7.631318], [-1.423413, 7.949934, 10.683845], [1.474531, 8.201926, 1.526264], [1.474531, 8.201926, 4.578791], [1.474531, 8.201926, 7.631318], [-1.433009, 11.791934, 1.526264], [-1.433009, 11.791934, 4.578791], [-1.433009, 11.791934, 7.631318], [-1.433009, 11.791934, 10.683845], [2.915668, 4.030594, -0.0], [2.915668, 4.030594, 3.052527], [2.915668, 4.030594, 6.105054], [2.915668, 4.030594, 9.157581], [-0.031733, 7.869175, 3.052527], [-0.031733, 7.869175, 6.105054], [-0.031733, 7.869175, 9.157581], [1.305074, 1.728429, 1.526264], [1.305074, 1.728429, 4.578791], [1.305074, 1.728429, 7.631318], [1.57886, 10.17134, 1.526264], [1.57886, 10.17134, 4.578791], [1.57886, 10.17134, 7.631318], [1.57886, 10.17134, 10.683845], [4.338338, 1.009316, -0.0], [4.338338, 1.009316, 3.052527], [4.338338, 1.009316, 6.105054], [4.338338, 1.009316, 9.157581], [-1.454404, 10.890453, 3.052527], [-1.454404, 10.890453, 6.105054], [-1.454404, 10.890453, 9.157581], [0.005141, 4.781101, 1.526264], [0.005141, 4.781101, 4.578791], [0.005141, 4.781101, 7.631318], [2.878793, 7.118669, 1.526264], [2.878793, 7.118669, 4.578791], [2.878793, 7.118669, 7.631318], [2.878793, 7.118669, 10.683845], [0.15384, 1.95406, 12.20331], [0.15384, 1.95406, 15.242241], [0.15384, 1.95406, 18.281172], [2.766487, 2.062662, 12.20331], [2.766487, 2.062662, 15.242241], [2.766487, 2.062662, 18.281172], [2.766487, 2.062662, 0.0], [0.036774, 5.905395, 12.20331], [0.036774, 5.905395, 15.242241], [0.036774, 5.905395, 18.281172], [2.84716, 5.994374, 12.20331], [2.84716, 5.994374, 15.242241], [2.84716, 5.994374, 18.281172], [2.84716, 5.994374, 0.0], [0.117447, 9.837107, 12.20331], [0.117447, 9.837107, 15.242241], [0.117447, 9.837107, 18.281172], [2.730094, 9.945709, 12.20331], [2.730094, 9.945709, 15.242241], [2.730094, 9.945709, 18.281172], [2.730094, 9.945709, 0.0], [4.309693, 0.04449, 10.683844], [4.309693, 0.04449, 13.722775], [4.309693, 0.04449, 16.761706], [4.309693, 0.04449, 19.800637], [1.57998, 3.887223, 13.722775], [1.57998, 3.887223, 16.761706], [1.57998, 3.887223, 19.800637], [4.192627, 3.995825, 10.683844], [4.192627, 3.995825, 13.722775], [4.192627, 3.995825, 16.761706], [4.192627, 3.995825, 19.800637], [-1.308693, 7.903944, 13.722775], [-1.308693, 7.903944, 16.761706], [-1.308693, 7.903944, 19.800637], [1.303954, 8.012546, 10.683844], [1.303954, 8.012546, 13.722775], [1.303954, 8.012546, 16.761706], [1.303954, 8.012546, 19.800637], [-1.425759, 11.855279, 13.722775], [-1.425759, 11.855279, 16.761706], [-1.425759, 11.855279, 19.800637], [2.983887, 4.061075, 12.20331], [2.983887, 4.061075, 15.242241], [2.983887, 4.061075, 18.281172], [-0.099953, 7.838694, 12.20331], [-0.099953, 7.838694, 15.242241], [-0.099953, 7.838694, 18.281172], [-0.099953, 7.838694, 0.0], [1.36258, 1.88881, 10.683844], [1.36258, 1.88881, 13.722775], [1.36258, 1.88881, 16.761706], [1.36258, 1.88881, 19.800637], [1.521354, 10.01096, 13.722775], [1.521354, 10.01096, 16.761706], [1.521354, 10.01096, 19.800637], [4.352297, 1.077577, 12.20331], [4.352297, 1.077577, 15.242241], [4.352297, 1.077577, 18.281172], [-1.468363, 10.822192, 12.20331], [-1.468363, 10.822192, 15.242241], [-1.468363, 10.822192, 18.281172], [-1.468363, 10.822192, 0.0], [-0.00583, 4.872308, 10.683844], [-0.00583, 4.872308, 13.722775], [-0.00583, 4.872308, 16.761706], [-0.00583, 4.872308, 19.800637], [2.889764, 7.027461, 13.722775], [2.889764, 7.027461, 16.761706], [2.889764, 7.027461, 19.800637]]}, "structure_after_relaxing_A": {"symbols": ["O", "O", "O", "O", "O", "O", "O", "O", "O", "O", "O", "O", "O", "O", "O", "O", "O", "O", "O", "O", "O", "O", "O", "O", "O", "O", "O", "O", "O", "O", "O", "O", "O", "O", "O", "O", "O", "O", "O", "O", "O", "O", "In", "In", "In", "In", "In", "In", "In", "Al", "Al", "Al", "Al", "Al", "Al", "Al", "Al", "Al", "Al", "Al", "Al", "Al", "Al", "Al", "Al", "Al", "Al", "Al", "Al", "Al", "O", "O", "O", "O", "O", "O", "O", "O", "O", "O", "O", "O", "O", "O", "O", "O", "O", "O", "O", "O", "O", "O", "O", "O", "O", "O", "O", "O", "O", "O", "O", "O", "O", "O", "O", "O", "O", "O", "O", "O", "O", "O", "Ga", "Ga", "Ga", "Ga", "Ga", "Ga", "Ga", "Ga", "Ga", "Ga", "Ga", "Ga", "Ga", "Ga", "Ga", "Ga", "Ga", "Ga", "Ga", "Ga", "Ga", "Ga", "Ga", "Ga", "Ga", "Ga", "Ga", "Ga"], "cell": [[5.809, 0.0, 0.0], [-2.925066, 11.899769, 0.0], [0.0, 0.0, 21.320103]], "positions": [[0.120781, 1.804999, 0.079753], [0.143398, 1.765062, 3.069367], [0.15338, 1.749455, 6.105054], [0.116315, 1.808535, 9.093799], [2.73031, 1.879668, 3.058105], [2.728299, 1.857822, 6.105054], [2.749328, 1.89205, 9.10499], [0.066899, 5.868369, 0.072192], [0.103533, 5.706536, 3.075065], [0.085904, 5.69569, 6.105054], [0.066536, 5.715072, 9.098133], [2.840386, 6.240088, 3.038631], [2.79803, 6.204079, 6.105054], [2.83264, 6.234768, 9.161423], [0.142093, 9.880783, 0.061606], [0.148043, 10.022927, 3.05197], [0.155635, 10.041948, 6.105054], [0.142116, 10.005827, 9.167799], [2.73089, 10.106129, 3.059033], [2.730554, 10.150314, 6.105054], [2.72689, 10.091638, 9.145382], [4.306735, 0.065323, 1.549248], [4.316944, 0.107835, 4.578791], [4.313472, 0.083133, 7.620416], [1.427044, 3.741297, 1.513129], [1.409403, 3.697843, 4.578791], [1.429719, 3.710078, 7.643258], [1.524502, 3.812665, 10.783051], [4.347812, 3.969151, 1.517167], [4.307347, 3.949836, 4.578791], [4.302676, 3.946378, 7.642804], [-1.353391, 7.930965, 1.385468], [-1.423413, 7.949934, 4.578791], [-1.425862, 7.977138, 7.6435], [-1.386912, 7.895341, 10.843023], [1.417162, 8.143488, 1.465232], [1.474531, 8.201926, 4.578791], [1.45471, 8.193744, 7.642582], [-1.436634, 11.832017, 1.593958], [-1.433009, 11.791934, 4.578791], [-1.437758, 11.79476, 7.630793], [-1.4274, 11.800148, 10.622103], [2.979921, 4.040747, -0.03687], [2.93111, 4.063976, 3.034129], [2.915668, 4.030594, 6.105054], [2.951566, 4.075426, 9.2044], [-0.050911, 7.849021, 3.014437], [-0.031733, 7.869175, 6.105054], [-0.071767, 7.843169, 9.215538], [1.314684, 1.774538, 1.569437], [1.305074, 1.728429, 4.578791], [1.322598, 1.748731, 7.61065], [1.530055, 10.105931, 1.567546], [1.57886, 10.17134, 4.578791], [1.572194, 10.140612, 7.614524], [1.533407, 10.087996, 10.638701], [4.335087, 1.00971, 0.056824], [4.333047, 1.014709, 3.056715], [4.338338, 1.009316, 6.105054], [4.331512, 1.006936, 9.124889], [-1.464231, 10.872592, 3.072704], [-1.454404, 10.890453, 6.105054], [-1.467939, 10.857146, 9.128077], [0.029136, 4.840029, 1.527579], [0.005141, 4.781101, 4.578791], [0.008674, 4.764432, 7.611933], [2.897842, 7.152791, 1.505422], [2.878793, 7.118669, 4.578791], [2.876735, 7.133629, 7.630096], [2.87597, 7.08542, 10.72545], [0.152981, 1.88538, 12.192285], [0.15384, 1.95406, 15.242241], [0.15325, 1.898913, 18.284127], [2.752977, 2.027997, 12.21681], [2.766487, 2.062662, 15.242241], [2.754387, 2.047241, 18.282466], [2.749284, 1.886569, 0.073698], [0.06034, 5.938576, 12.206677], [0.036774, 5.905395, 15.242241], [0.066363, 5.939415, 18.266431], [2.822853, 6.013166, 12.13922], [2.84716, 5.994374, 15.242241], [2.849389, 6.005975, 18.302443], [2.826954, 6.148031, 0.069204], [0.135511, 9.868432, 12.154937], [0.117447, 9.837107, 15.242241], [0.121494, 9.852155, 18.285469], [2.683, 10.032595, 12.136646], [2.730094, 9.945709, 15.242241], [2.717442, 9.953665, 18.30265], [2.693987, 10.030924, 0.078875], [4.308795, 0.053069, 10.62233], [4.299024, 0.047703, 13.723318], [4.309693, 0.04449, 16.761706], [4.30475, 0.085745, 19.866394], [1.571449, 3.885103, 13.729133], [1.57998, 3.887223, 16.761706], [1.520306, 3.836637, 19.719789], [4.238996, 3.939867, 10.842378], [4.190406, 4.018177, 13.742537], [4.192627, 3.995825, 16.761706], [4.272106, 3.97529, 19.654142], [-1.320462, 7.909971, 13.746581], [-1.308693, 7.903944, 16.761706], [-1.281649, 7.914602, 19.784651], [1.414945, 8.114798, 10.761417], [1.312442, 8.025068, 13.72571], [1.303954, 8.012546, 16.761706], [1.307392, 8.047127, 19.809521], [-1.429289, 11.83092, 13.7116], [-1.425759, 11.855279, 16.761706], [-1.429077, 11.815421, 19.815565], [2.956684, 4.037148, 12.262314], [2.983887, 4.061075, 15.242241], [2.972586, 4.04516, 18.239066], [-0.087597, 7.885574, 12.257533], [-0.099953, 7.838694, 15.242241], [-0.088037, 7.866525, 18.262841], [-0.063621, 7.873411, -0.035164], [1.317191, 1.803391, 10.642101], [1.357449, 1.856937, 13.710876], [1.36258, 1.88881, 16.761706], [1.302352, 1.823666, 19.83815], [1.534942, 10.032648, 13.704138], [1.521354, 10.01096, 16.761706], [1.525332, 10.060607, 19.842366], [4.334427, 1.044954, 12.173737], [4.352297, 1.077577, 15.242241], [4.333446, 1.062737, 18.300934], [-1.473583, 10.81876, 12.172054], [-1.468363, 10.822192, 15.242241], [-1.474585, 10.820308, 18.280473], [-1.467412, 10.832572, 0.052551], [-0.007789, 4.847623, 10.729196], [-0.005956, 4.885014, 13.71924], [-0.00583, 4.872308, 16.761706], [0.010785, 4.923949, 19.789129], [2.888632, 7.00737, 13.701148], [2.889764, 7.027461, 16.761706], [2.900759, 7.078374, 19.804267]]}}, "run_times": ["r²SCAN relaxation of a strained layer in the DFT code, 2 runs (20 atoms): 20 to 43 s each on 16 vCPUs (AMD EPYC, Intel Xeon).", "r²SCAN bands and permittivity of a strained layer in the DFT code, 2 runs (20 atoms): 238 to 545 s each on 16 vCPUs (AMD EPYC, Intel Xeon).", "r²SCAN, HSE06, dielectric-dependent hybrid and spin–orbit levels of a strained layer in the DFT code, 2 runs (20 atoms): 62 to 74 s each on 16 vCPUs (AMD EPYC).", "r²SCAN relaxation of the superlattice (140 atoms): 106 s on 16 vCPUs (AMD EPYC)."]}